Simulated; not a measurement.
{"series": "On YF₃(010), HL hands one L to one Y atom, and leaves with one of the surface's halogen atoms", "what_changes": "the ligand L", "about": "These values are gathered from the members' own records, and the series may have further members that aren't given here. A pair of members is compared in the methods that have both. The methods disagree on it if two put it in opposite orders, each by more than any stated margin, and it's otherwise too close to tell if one is within that margin. Signs are counted likewise. A percentage is null where the mean size is within the margin. Agreement between methods doesn't show that they're right.", "quantities": [{"quantity": "the barrier from the lowest earlier minimum on the surface to the saddle, in eV", "methods_and_checks": ["A model of a step in thermal atomic layer etching. Materials and reagents are varied systematically, so this pair needn't be a known or workable etch. A star marks what is bound to the surface. Each gas is the one written molecule, though some would condense or form dimers, as those of Al and Ga do strongly. Plane-wave PAW DFT on slabs in the DFT code, with no zero-point terms. A learned potential proposed the structures, r²SCAN+rVV10 converged them, and any other method is a single point on those. This sort missed our check against the temperatures at which chlorosilanes begin to exchange Cl for F on fluoride powders, which tests only an order. Over 14 cases, the path's highest point over the free reagent in r²SCAN+rVV10 put 16 of 22 like pairs (73%) in the measured order, where the mark was 75% and chance gives 50%. No other reagent or sort of surface was tested. Si(CH₃)₄, which doesn't react, lay above SiCl₄ on 5 of the 5 fluorides that have both values, where the mark was 5 of 6. No single step's measured barrier was found. RPBE has no dispersion term, so can put a state that dispersion binds, as it does a large adsorbed molecule, far too high. The methods' agreement is therefore also counted without it. A search with twice the effort and another seed led DFT to a highest saddle or a product over 0.1 eV lower in 8 of 28 repeated cases (by up to 1.19 eV), and to another sort of outcome in 3. On bare oxides alone, it found a lower one in 4 of 7. "], "members": [{"member": "Cl", "note": "F* + HCl → Cl* + HF. H goes to a bridging F of the same Y atom. In r²SCAN+rVV10 this path's own products lie 0.2 eV above the saddle. Its own record lists a doubt. It counts from the gas bound at another site.", "r²SCAN+rVV10": 0.4, "HSE06-D3(BJ)": 0.34, "rev-vdW-DF2": 0.38, "RPBE": 0.31, "ωB97M-V": 0.47}, {"member": "acac", "note": "F* + Hacac → acac* + HF. acac is acetylacetonate. H goes to a bridging F of the same Y atom. In r²SCAN+rVV10 this path's own products lie 0.8 eV above the saddle.", "r²SCAN+rVV10": 0.57, "HSE06-D3(BJ)": 0.52, "rev-vdW-DF2": 0.51, "RPBE": 0.45, "ωB97M-V": 0.63}, {"member": "hfac", "note": "F* + Hhfac → hfac* + HF. hfac is hexafluoroacetylacetonate. H goes to a bridging F of the same Y atom. In r²SCAN+rVV10 this path's own products lie 0.7 eV above the saddle. Its own record lists a doubt.", "r²SCAN+rVV10": 0.69, "HSE06-D3(BJ)": 0.63, "rev-vdW-DF2": 0.64, "RPBE": 0.54, "ωB97M-V": 0.74}], "agreement": {"margin": 0.03, "all methods but RPBE": {"on_each_member's_sign": {"agree": 3, "disagree": 0}, "on_each_pair's_order": {"agree": 3, "disagree": 0}}, "all methods": {"on_each_member's_sign": {"agree": 3, "disagree": 0}, "on_each_pair's_order": {"agree": 3, "disagree": 0}}, "HSE06-D3(BJ) against r²SCAN+rVV10": {"on_each_member's_sign": {"agree": 3, "disagree": 0}, "on_each_pair's_order": {"agree": 3, "disagree": 0}, "mean_difference": -0.0567, "mean_absolute_difference_as_percent_of_the_mean_size": 10.2, "mean_absolute_difference_in_changes_between_members_as_percent_of_their_mean_size": 3.4}, "rev-vdW-DF2 against r²SCAN+rVV10": {"on_each_member's_sign": {"agree": 3, "disagree": 0}, "on_each_pair's_order": {"agree": 3, "disagree": 0}, "mean_difference": -0.0433, "mean_absolute_difference_as_percent_of_the_mean_size": 7.8, "mean_absolute_difference_in_changes_between_members_as_percent_of_their_mean_size": 13.8}, "ωB97M-V against r²SCAN+rVV10": {"on_each_member's_sign": {"agree": 3, "disagree": 0}, "on_each_pair's_order": {"agree": 3, "disagree": 0}, "mean_difference": 0.06, "mean_absolute_difference_as_percent_of_the_mean_size": 10.8, "mean_absolute_difference_in_changes_between_members_as_percent_of_their_mean_size": 6.9}, "RPBE against r²SCAN+rVV10": {"on_each_member's_sign": {"agree": 3, "disagree": 0}, "on_each_pair's_order": {"agree": 3, "disagree": 0}, "mean_difference": -0.12, "mean_absolute_difference_as_percent_of_the_mean_size": 21.7, "mean_absolute_difference_in_changes_between_members_as_percent_of_their_mean_size": 20.7}}}, {"quantity": "the largest rise on the whole way from the reactants to the products, any desorption included, in eV", "methods_and_checks": ["A model of a step in thermal atomic layer etching. Materials and reagents are varied systematically, so this pair needn't be a known or workable etch. A star marks what is bound to the surface. Each gas is the one written molecule, though some would condense or form dimers, as those of Al and Ga do strongly. Plane-wave PAW DFT on slabs in the DFT code, with no zero-point terms. A learned potential proposed the structures, r²SCAN+rVV10 converged them, and any other method is a single point on those. This sort missed our check against the temperatures at which chlorosilanes begin to exchange Cl for F on fluoride powders, which tests only an order. Over 14 cases, the path's highest point over the free reagent in r²SCAN+rVV10 put 16 of 22 like pairs (73%) in the measured order, where the mark was 75% and chance gives 50%. No other reagent or sort of surface was tested. Si(CH₃)₄, which doesn't react, lay above SiCl₄ on 5 of the 5 fluorides that have both values, where the mark was 5 of 6. No single step's measured barrier was found. RPBE has no dispersion term, so can put a state that dispersion binds, as it does a large adsorbed molecule, far too high. The methods' agreement is therefore also counted without it. A search with twice the effort and another seed led DFT to a highest saddle or a product over 0.1 eV lower in 8 of 28 repeated cases (by up to 1.19 eV), and to another sort of outcome in 3. On bare oxides alone, it found a lower one in 4 of 7. "], "members": [{"member": "Cl", "note": "F* + HCl → Cl* + HF. H goes to a bridging F of the same Y atom. In r²SCAN+rVV10 this path's own products lie 0.2 eV above the saddle. In r²SCAN+rVV10 it is the leaving molecule's desorption (with any later settling of the surface), after the exchange, from the most strongly bound state that a separate search found, into which no path was calculated. Along the path alone it's 0.64 eV. Its own record lists a doubt.", "r²SCAN+rVV10": 0.96, "HSE06-D3(BJ)": 0.81, "rev-vdW-DF2": 0.81, "RPBE": 0.38, "ωB97M-V": 0.86}, {"member": "acac", "note": "F* + Hacac → acac* + HF. acac is acetylacetonate. H goes to a bridging F of the same Y atom. In r²SCAN+rVV10 this path's own products lie 0.8 eV above the saddle.", "r²SCAN+rVV10": 1.34, "HSE06-D3(BJ)": 1.13, "rev-vdW-DF2": 1.14, "RPBE": 0.78, "ωB97M-V": 1.3}, {"member": "hfac", "note": "F* + Hhfac → hfac* + HF. hfac is hexafluoroacetylacetonate. H goes to a bridging F of the same Y atom. In r²SCAN+rVV10 this path's own products lie 0.7 eV above the saddle. Its path ends far above the lowest product."}], "agreement": {"margin": 0.03, "all methods but RPBE": {"on_each_member's_sign": {"agree": 2, "disagree": 0}, "on_each_pair's_order": {"agree": 1, "disagree": 0}}, "all methods": {"on_each_member's_sign": {"agree": 2, "disagree": 0}, "on_each_pair's_order": {"agree": 1, "disagree": 0}}, "HSE06-D3(BJ) against r²SCAN+rVV10": {"on_each_member's_sign": {"agree": 2, "disagree": 0}, "on_each_pair's_order": {"agree": 1, "disagree": 0}, "mean_difference": -0.18, "mean_absolute_difference_as_percent_of_the_mean_size": 15.7, "mean_absolute_difference_in_changes_between_members_as_percent_of_their_mean_size": 15.8}, "rev-vdW-DF2 against r²SCAN+rVV10": {"on_each_member's_sign": {"agree": 2, "disagree": 0}, "on_each_pair's_order": {"agree": 1, "disagree": 0}, "mean_difference": -0.175, "mean_absolute_difference_as_percent_of_the_mean_size": 15.2, "mean_absolute_difference_in_changes_between_members_as_percent_of_their_mean_size": 13.2}, "ωB97M-V against r²SCAN+rVV10": {"on_each_member's_sign": {"agree": 2, "disagree": 0}, "on_each_pair's_order": {"agree": 1, "disagree": 0}, "mean_difference": -0.07, "mean_absolute_difference_as_percent_of_the_mean_size": 6.1, "mean_absolute_difference_in_changes_between_members_as_percent_of_their_mean_size": 15.8}, "RPBE against r²SCAN+rVV10": {"on_each_member's_sign": {"agree": 2, "disagree": 0}, "on_each_pair's_order": {"agree": 1, "disagree": 0}, "mean_difference": -0.57, "mean_absolute_difference_as_percent_of_the_mean_size": 49.6, "mean_absolute_difference_in_changes_between_members_as_percent_of_their_mean_size": 5.3}}}, {"quantity": "the saddle's energy from the gas, in eV", "methods_and_checks": ["A model of a step in thermal atomic layer etching. Materials and reagents are varied systematically, so this pair needn't be a known or workable etch. A star marks what is bound to the surface. Each gas is the one written molecule, though some would condense or form dimers, as those of Al and Ga do strongly. Plane-wave PAW DFT on slabs in the DFT code, with no zero-point terms. A learned potential proposed the structures, r²SCAN+rVV10 converged them, and any other method is a single point on those. This sort missed our check against the temperatures at which chlorosilanes begin to exchange Cl for F on fluoride powders, which tests only an order. Over 14 cases, the path's highest point over the free reagent in r²SCAN+rVV10 put 16 of 22 like pairs (73%) in the measured order, where the mark was 75% and chance gives 50%. No other reagent or sort of surface was tested. Si(CH₃)₄, which doesn't react, lay above SiCl₄ on 5 of the 5 fluorides that have both values, where the mark was 5 of 6. No single step's measured barrier was found. RPBE has no dispersion term, so can put a state that dispersion binds, as it does a large adsorbed molecule, far too high. The methods' agreement is therefore also counted without it. A search with twice the effort and another seed led DFT to a highest saddle or a product over 0.1 eV lower in 8 of 28 repeated cases (by up to 1.19 eV), and to another sort of outcome in 3. On bare oxides alone, it found a lower one in 4 of 7. "], "members": [{"member": "Cl", "note": "F* + HCl → Cl* + HF. H goes to a bridging F of the same Y atom. In r²SCAN+rVV10 this path's own products lie 0.2 eV above the saddle. Its own record lists a doubt.", "r²SCAN+rVV10": -0.12, "HSE06-D3(BJ)": -0.12, "rev-vdW-DF2": -0.03, "RPBE": 0.36, "ωB97M-V": 0.03}, {"member": "acac", "note": "F* + Hacac → acac* + HF. acac is acetylacetonate. H goes to a bridging F of the same Y atom. In r²SCAN+rVV10 this path's own products lie 0.8 eV above the saddle.", "r²SCAN+rVV10": -0.8, "HSE06-D3(BJ)": -0.73, "rev-vdW-DF2": -0.57, "RPBE": 0.57, "ωB97M-V": -0.8}, {"member": "hfac", "note": "F* + Hhfac → hfac* + HF. hfac is hexafluoroacetylacetonate. H goes to a bridging F of the same Y atom. In r²SCAN+rVV10 this path's own products lie 0.7 eV above the saddle. Its own record lists a doubt.", "r²SCAN+rVV10": -0.58, "HSE06-D3(BJ)": -0.38, "rev-vdW-DF2": -0.26, "RPBE": 1.04, "ωB97M-V": -0.54}], "agreement": {"margin": 0.03, "all methods but RPBE": {"on_each_member's_sign": {"agree": 2, "disagree": 0, "too_close_to_tell": 1}, "on_each_pair's_order": {"agree": 3, "disagree": 0}}, "all methods": {"on_each_member's_sign": {"agree": 0, "disagree": 3}, "on_each_pair's_order": {"agree": 1, "disagree": 2}}, "HSE06-D3(BJ) against r²SCAN+rVV10": {"on_each_member's_sign": {"agree": 3, "disagree": 0}, "on_each_pair's_order": {"agree": 3, "disagree": 0}, "mean_difference": 0.09, "mean_absolute_difference_as_percent_of_the_mean_size": 18.0, "mean_absolute_difference_in_changes_between_members_as_percent_of_their_mean_size": 29.4}, "rev-vdW-DF2 against r²SCAN+rVV10": {"on_each_member's_sign": {"agree": 2, "disagree": 0, "too_close_to_tell": 1}, "on_each_pair's_order": {"agree": 3, "disagree": 0}, "mean_difference": 0.213, "mean_absolute_difference_as_percent_of_the_mean_size": 42.7, "mean_absolute_difference_in_changes_between_members_as_percent_of_their_mean_size": 33.8}, "ωB97M-V against r²SCAN+rVV10": {"on_each_member's_sign": {"agree": 2, "disagree": 0, "too_close_to_tell": 1}, "on_each_pair's_order": {"agree": 3, "disagree": 0}, "mean_difference": 0.0633, "mean_absolute_difference_as_percent_of_the_mean_size": 12.7, "mean_absolute_difference_in_changes_between_members_as_percent_of_their_mean_size": 22.1}, "RPBE against r²SCAN+rVV10": {"on_each_member's_sign": {"agree": 0, "disagree": 3}, "on_each_pair's_order": {"agree": 1, "disagree": 2}, "mean_difference": 1.16, "mean_absolute_difference_as_percent_of_the_mean_size": 231.3, "mean_absolute_difference_in_changes_between_members_as_percent_of_their_mean_size": 167.6}}}, {"quantity": "the adsorption energy, in eV", "methods_and_checks": ["A model of a step in thermal atomic layer etching. Materials and reagents are varied systematically, so this pair needn't be a known or workable etch. A star marks what is bound to the surface. Each gas is the one written molecule, though some would condense or form dimers, as those of Al and Ga do strongly. Plane-wave PAW DFT on slabs in the DFT code, with no zero-point terms. A learned potential proposed the structures, r²SCAN+rVV10 converged them, and any other method is a single point on those. This sort missed our check against the temperatures at which chlorosilanes begin to exchange Cl for F on fluoride powders, which tests only an order. Over 14 cases, the path's highest point over the free reagent in r²SCAN+rVV10 put 16 of 22 like pairs (73%) in the measured order, where the mark was 75% and chance gives 50%. No other reagent or sort of surface was tested. Si(CH₃)₄, which doesn't react, lay above SiCl₄ on 5 of the 5 fluorides that have both values, where the mark was 5 of 6. No single step's measured barrier was found. RPBE has no dispersion term, so can put a state that dispersion binds, as it does a large adsorbed molecule, far too high. The methods' agreement is therefore also counted without it. A search with twice the effort and another seed led DFT to a highest saddle or a product over 0.1 eV lower in 8 of 28 repeated cases (by up to 1.19 eV), and to another sort of outcome in 3. On bare oxides alone, it found a lower one in 4 of 7. "], "members": [{"member": "Cl", "note": "F* + HCl → Cl* + HF. Its own record lists a doubt.", "r²SCAN+rVV10": -0.52, "HSE06-D3(BJ)": -0.47, "rev-vdW-DF2": -0.41, "RPBE": 0.05, "ωB97M-V": -0.44}, {"member": "acac", "note": "F* + Hacac → acac* + HF. acac is acetylacetonate.", "r²SCAN+rVV10": -1.37, "HSE06-D3(BJ)": -1.24, "rev-vdW-DF2": -1.08, "RPBE": 0.12, "ωB97M-V": -1.43}, {"member": "hfac", "note": "F* + Hhfac → hfac* + HF. hfac is hexafluoroacetylacetonate. Its own record lists a doubt.", "r²SCAN+rVV10": -1.27, "HSE06-D3(BJ)": -1.01, "rev-vdW-DF2": -0.89, "RPBE": 0.5, "ωB97M-V": -1.28}], "agreement": {"margin": 0.03, "all methods but RPBE": {"on_each_member's_sign": {"agree": 3, "disagree": 0}, "on_each_pair's_order": {"agree": 3, "disagree": 0}}, "all methods": {"on_each_member's_sign": {"agree": 0, "disagree": 3}, "on_each_pair's_order": {"agree": 1, "disagree": 2}}, "HSE06-D3(BJ) against r²SCAN+rVV10": {"on_each_member's_sign": {"agree": 3, "disagree": 0}, "on_each_pair's_order": {"agree": 3, "disagree": 0}, "mean_difference": 0.147, "mean_absolute_difference_as_percent_of_the_mean_size": 13.9, "mean_absolute_difference_in_changes_between_members_as_percent_of_their_mean_size": 24.7}, "rev-vdW-DF2 against r²SCAN+rVV10": {"on_each_member's_sign": {"agree": 3, "disagree": 0}, "on_each_pair's_order": {"agree": 3, "disagree": 0}, "mean_difference": 0.26, "mean_absolute_difference_as_percent_of_the_mean_size": 24.7, "mean_absolute_difference_in_changes_between_members_as_percent_of_their_mean_size": 31.8}, "ωB97M-V against r²SCAN+rVV10": {"on_each_member's_sign": {"agree": 3, "disagree": 0}, "on_each_pair's_order": {"agree": 3, "disagree": 0}, "mean_difference": 0.00333, "mean_absolute_difference_as_percent_of_the_mean_size": 4.7, "mean_absolute_difference_in_changes_between_members_as_percent_of_their_mean_size": 16.5}, "RPBE against r²SCAN+rVV10": {"on_each_member's_sign": {"agree": 0, "disagree": 3}, "on_each_pair's_order": {"agree": 1, "disagree": 2}, "mean_difference": 1.28, "mean_absolute_difference_as_percent_of_the_mean_size": 121.2, "mean_absolute_difference_in_changes_between_members_as_percent_of_their_mean_size": 141.2}}}, {"quantity": "the reaction energy, in eV", "methods_and_checks": ["A model of a step in thermal atomic layer etching. Materials and reagents are varied systematically, so this pair needn't be a known or workable etch. A star marks what is bound to the surface. Each gas is the one written molecule, though some would condense or form dimers, as those of Al and Ga do strongly. Plane-wave PAW DFT on slabs in the DFT code, with no zero-point terms. A learned potential proposed the structures, r²SCAN+rVV10 converged them, and any other method is a single point on those. This sort missed our check against the temperatures at which chlorosilanes begin to exchange Cl for F on fluoride powders, which tests only an order. Over 14 cases, the path's highest point over the free reagent in r²SCAN+rVV10 put 16 of 22 like pairs (73%) in the measured order, where the mark was 75% and chance gives 50%. No other reagent or sort of surface was tested. Si(CH₃)₄, which doesn't react, lay above SiCl₄ on 5 of the 5 fluorides that have both values, where the mark was 5 of 6. No single step's measured barrier was found. RPBE has no dispersion term, so can put a state that dispersion binds, as it does a large adsorbed molecule, far too high. The methods' agreement is therefore also counted without it. A search with twice the effort and another seed led DFT to a highest saddle or a product over 0.1 eV lower in 8 of 28 repeated cases (by up to 1.19 eV), and to another sort of outcome in 3. On bare oxides alone, it found a lower one in 4 of 7. "], "members": [{"member": "Cl", "note": "F* + HCl → Cl* + HF. Its own record lists a doubt.", "r²SCAN+rVV10": 0.12, "HSE06-D3(BJ)": 0.0, "rev-vdW-DF2": 0.16, "RPBE": 0.31, "ωB97M-V": 0.08}, {"member": "acac", "note": "F* + Hacac → acac* + HF. acac is acetylacetonate. The surface after is in the lowest form that was found with the ligand on that atom, and not the path's own.", "r²SCAN+rVV10": -0.08, "rev-vdW-DF2": 0.02, "RPBE": 0.75, "HSE06-D3(BJ)": -0.16, "ωB97M-V": -0.19}, {"member": "hfac", "note": "F* + Hhfac → hfac* + HF. hfac is hexafluoroacetylacetonate. The surface after is in the lowest form that was found with the ligand on that atom, and not the path's own. Its own record lists a doubt.", "r²SCAN+rVV10": -0.3, "rev-vdW-DF2": -0.08, "RPBE": 0.86, "HSE06-D3(BJ)": -0.22, "ωB97M-V": -0.35}], "agreement": {"margin": 0.03, "all methods but RPBE": {"on_each_member's_sign": {"agree": 1, "disagree": 0, "too_close_to_tell": 2}, "on_each_pair's_order": {"agree": 3, "disagree": 0}}, "all methods": {"on_each_member's_sign": {"agree": 0, "disagree": 2, "too_close_to_tell": 1}, "on_each_pair's_order": {"agree": 0, "disagree": 3}}, "HSE06-D3(BJ) against r²SCAN+rVV10": {"on_each_member's_sign": {"agree": 2, "disagree": 0, "too_close_to_tell": 1}, "on_each_pair's_order": {"agree": 3, "disagree": 0}, "mean_difference": -0.04, "mean_absolute_difference_as_percent_of_the_mean_size": 56.0, "mean_absolute_difference_in_changes_between_members_as_percent_of_their_mean_size": 47.6}, "rev-vdW-DF2 against r²SCAN+rVV10": {"on_each_member's_sign": {"agree": 2, "disagree": 0, "too_close_to_tell": 1}, "on_each_pair's_order": {"agree": 3, "disagree": 0}, "mean_difference": 0.12, "mean_absolute_difference_as_percent_of_the_mean_size": 72.0, "mean_absolute_difference_in_changes_between_members_as_percent_of_their_mean_size": 42.9}, "ωB97M-V against r²SCAN+rVV10": {"on_each_member's_sign": {"agree": 3, "disagree": 0}, "on_each_pair's_order": {"agree": 3, "disagree": 0}, "mean_difference": -0.0667, "mean_absolute_difference_as_percent_of_the_mean_size": 40.0, "mean_absolute_difference_in_changes_between_members_as_percent_of_their_mean_size": 16.7}, "RPBE against r²SCAN+rVV10": {"on_each_member's_sign": {"agree": 1, "disagree": 2}, "on_each_pair's_order": {"agree": 0, "disagree": 3}, "mean_difference": 0.727, "mean_absolute_difference_as_percent_of_the_mean_size": 436.0, "mean_absolute_difference_in_changes_between_members_as_percent_of_their_mean_size": 231.0}}}]}